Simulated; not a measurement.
{"formula": "MgHf2Zn2", "space_group": "P4/mbm", "property": "optical response and colour of a metal", "method": {"name": "r²SCAN", "program": "dft", "known_error": "In our tests on 21 metals, its reflectance near 633 nm missed the measured one by 4 percentage points in the median, but by 19 to 28 in copper, TiN and AuAl₂, and in an earlier test by 38 in VN."}, "notes": ["The spectrum is that of independent particles, without local fields or spin–orbit coupling. The free electrons' damping isn't calculated, but taken as 0.1 eV. The transitions between bands are smeared by 0.1 eV, and their lifetimes, which would smooth peaks and dips, are left out.", "A reflectance is a flat surface's at normal incidence, and the colour is that of its mirror reflection in daylight. They and ε are means over polarisations. The film is free-standing and has that mean ε, and the sunlight is AM1.5G. The sphere is far smaller than the wavelength, and a value for a range is a mean over photon energy.", "The lowest plasmon is taken as the first energy at which ε₁ rises through zero with an ε₂ under 2, or under 5 if that zero is sharp. The strongest peak of energy loss can lie far higher. Over 8 eV ε₁ often grazes zero, so the plasmon can be many eV wide, and another zero could have counted. Its energy hasn't been tested against measurement."], "caution": "The crystal's structure or ground state is in some doubt; see the notes after the results.", "values": {"unscreened_plasma_energy_of_free_electrons_eV": 2.96, "least_unscreened_plasma_energy_over_polarisations_eV": 2.87, "polarisation_of_plasmon_and_onset": "none, as they are those of the mean ε", "lowest_plasmon_eV": 14.9, "interband_onset_eV": null, "reflectance_percent": {"450 nm": 53, "550 nm": 59, "633 nm": 60, "650 nm": 60}, "permittivity_at_633_nm": {"ε1": -3.9, "ε2": 24}, "interband_ε2": {"0.5 eV": 40, "0.75 eV": 37, "1 eV": 37, "1.25 eV": 33, "1.5 eV": 26, "2 eV": 24, "3 eV": 9.9, "5 eV": 6.2}, "plasmonic_quality_−ε1/ε2_at_633_nm": 0.16, "colour_CIELAB": {"L*": 81, "a*": -1, "b*": 5, "C*": 5}, "sunlight_absorbed_by_an_opaque_piece_percent": 42, "daylight_through_a_10_nm_film_percent": 23, "width_of_hyperbolic_range_eV": 0.0, "absorption_of_a_small_sphere_in_water_um2_per_um3": {"400 to 700 nm": 19, "700 to 1350 nm": 4.5}, "mean_interband_ε2_from_800_to_2500_nm": 34}, "structure": {"cell": {"a": 7.269, "c": 3.505}, "sites": [["Mg", "2a", 0, 0, 0], ["Hf", "4h", 0.1727, 0.6727, 0.5], ["Zn", "4g", 0.375, 0.875, 0]], "relaxed_in": "r²SCAN", "starting_structure": "a calculated one from the Alexandria database"}, "ground_state": {"method": "r²SCAN", "program": "dft", "energy_above_hull_meV_per_atom": 58, "magnetic_order": "none"}, "notes_on_the_results": {"notes": ["The free electrons' plasma energy is 2.96 eV (2.9 across c and 3.2 along c). The mean ε₁ first rises through zero at 0.58 eV, but with an ε₂ of 39 that is too damped to count as a plasmon. The lowest zero that is sharp, or has little loss, is the plasmon at 14.90 eV. By axis, the lowest plasmons are: none under 8 eV (a zero at 0.68 eV is too damped) across c and 4.23 eV (a zero at 0.46 eV is too damped) along c.", "Up to 8 eV, the mean ε₂ of the transitions between bands has a local peak of 9.9 at 6.0 eV. It is already over 1 at 0.3 eV, the lowest energy that is looked at, so no onset is given. A clear window, in which it stays under 1 just above the plasmon, is looked for only where the plasmon lies under 5 eV.", "At 633 nm, depending on the polarisation, it reflects 59% across c and 63% along c, a contrast of 5 points by the unrounded values.", "Between 0.5 and 5 eV, a small sphere of it in water absorbs with its most prominent peak at 4.04 eV, where its cross-section for each volume is 60 μm² per μm³ and ε is −1.5 + 4.0i for the polarisation that absorbs most. The sphere's plasmon needs ε₁ near −3.5 and a small ε₂.", "From 3.67 eV to 4.23 eV, ε₁ is negative for one polarisation and positive for another, and that is the widest of several such stretches. But to count as hyperbolic it has to be larger in size than ε₂ in both, and no such range is 0.05 eV wide. Within that stretch it comes nearest at 3.80 eV, where ε is 0.55 + 7.3i across c and −3.1 + 5.3i along c.", "The remaining notes are on the crystal's structure and ground state.", "Started from a learned potential's guess instead, DFT relaxes the crystal into another form, with space group P4/mbm and 18.50 Å³ per atom, which is 13 meV per atom lower, and which the energy above the hull doesn't count."]}, "run_times": {"this_property": ["r²SCAN single point with independent-particle optics (10 atoms, 350 k-points, 175-point k-mesh for the optics, 163 bands, k·p interpolation between the k-points): 57 s on 4 vCPUs (Intel Xeon)."]}}